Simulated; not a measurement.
{"material": "amorphous SiO₂/largely crystalline HfO₂ with an oxide layer of Tm, at 3.6×10¹⁴ cations/cm²", "family": "thinner and thicker dipole layers between amorphous silica and largely crystalline hafnia", "design": {"dopant": "Tm", "codopant": null, "share": 50, "cations": 4}, "added_cations_1e14_per_cm2": {"Tm": 3.63}, "method": "Learned potentials made this structure. NEP89 quenched the two films, and PET-MAD relaxed them, and then, with every mass set to 25 u, melted the middle of the stack at 5000 K, held it at 3200 K for 4.5 ps, cooled it to 1400 K in 9 ps and then to 100 K, and relaxed it. r²SCAN in our DFT code at 500 eV (PAW, Γ point, dipole correction) then relaxed it for up to 12 steps, towards 0.12 eV/Å. Atoms tagged 0 stayed where the potentials put them, and those tagged 2 moved as one body. The undoped stacks' and crystalline oxides' values were calculated beforehand in our DFT code, with the same PAW files. A threshold shift is the vacuum step of a blank, which is the same stack with a layer of HfO₂, less this stack's. The learned potential is poor for open 4f shells, so it melted Lu in place of Tm, and only the DFT relaxation tells the two apart. There Tm is trivalent, with its 4f electrons held in the core, so their levels are left out of the gap. The blank's layer has as many cations as this one. What HSE06 adds to the blank is taken from a blank with eight. No cell was tested for whether bonds still join the silica to the hafnia.", "check_against_measurements": "At this dose the method failed its check. With La, Al and Y, mean shifts from the blank were 0.165 V off, where predicting no shift gives 0.166, though the three came out in the measured order. From the stack with no layer, which wasn't the check's zero, they were 0.05 V off. The measured values were interpolated or scaled from other doses, and the other elements and quantities are unchecked at this one. No measured shift was compared for Tm.", "limits": "There is no silicon channel, gate metal or fixed charge, and the layer was put at the interface by hand. The potentials have no explicit long-range electrostatics. PET-MAD's energies favour large dipoles more than r²SCAN's do, so it probably exaggerates differences between layers. The slab's free faces can set its gap. The melt's height is fixed by an assumed volume for each oxide, which the added thickness mostly repeats.", "note": "This is one small glass. Its step scatters from glass to glass by 0.6 to 1.2 V, depending on the layer, so only the mean of many is a prediction. A state's shares are as our DFT code divides it among the atoms, and another division would give other shares.", "caution": "Some of these results are doubtful; see the notes after them.", "zero_of_the_shifts": "The blank only adds HfO₂ to HfO₂, which should shift nothing, yet its vacuum step lies 0.21 ± 0.05 V from that of the stack with no layer, for an unknown cause. So the zero of these shifts is unsure by about that much, and those from the blank were mostly more negative than the measured ones. This layer's mean shift is negative from the blank and positive from the stack with no layer, so the calculation doesn't show which way it moves a threshold.", "threshold_shift_of_all_cells_V": {"mean": -0.012, "standard_error": 0.068, "cells": 128, "mean_from_the_stack_with_no_layer": 0.201}, "r2SCAN": {"vacuum_step_hafnia_less_silica_eV": -1.334, "slab_gap_eV": 4.096, "highest_filled_state_shares": {"O": 0.94, "Si": 0.0, "Hf": 0.06, "Tm": 0.0}, "lowest_empty_state_shares": {"O": 0.4, "Si": 0.0, "Hf": 0.6, "Tm": 0.0}, "threshold_shift_V": 1.009, "largest_force_left_eV_per_angstrom": 0.077, "dopants": {"Tm": {"effective_coordination_number": 4.74, "oxygen_bond_angstrom": 2.193, "share_of_its_oxygens_on_Si": 0.5, "share_of_its_oxygens_on_Hf": 0.62}}, "Si_O_Si_bridges": 42, "oxygens_on_one_Si": 12, "O_O_bonds": 0}, "structure_from_the_learned_potentials": {"cell_angstrom": [10.5, 10.5, 28.0], "elements": "O Si O O O O Si O O O Si O O O Si O O Si O Si O Si O O O Si O Si Si O Si Si O O O O Si O O O O O Si O O O O O Si Si Si Si O O O O O O O O Si O O Si Si Si O O Si O Si O Hf O O O Hf Hf Hf O O O Hf Hf O O O Hf Hf O O Hf O O O O Hf O O Hf Hf Hf O O O O O O Hf O Hf O O O O O Hf O Hf Hf O Hf O Hf O O O O O O Hf O Hf O O O O O Hf Hf O O O O O O O Tm Tm O Tm O Tm O", "tags": "1010111101100101101110101000101111011100001000010010101001000001011011002222222111221221121211111221122211222111212121212121212122112212121112111111111111", "positions_angstrom": [[4.634, 3.599, 13.978], [9.276, 6.598, 8.815], [2.401, 9.393, 11.264], [2.996, 5.014, 5.098], [8.501, 2.164, 11.063], [1.591, 8.498, 13.608], [1.406, 3.461, 15.767], [1.758, 0.711, 13.065], [1.563, 6.036, 6.829], [8.83, 6.401, 10.403], [1.453, 9.716, 12.51], [9.256, 2.443, 7.382], [2.486, 1.594, 8.822], [8.309, 0.364, 13.025], [8.118, 1.306, 7.271], [10.461, 9.713, 11.934], [2.0, 3.445, 12.874], [5.619, 5.34, 8.369], [1.114, 2.136, 10.931], [3.774, 9.189, 10.445], [7.773, 5.899, 12.996], [3.418, 9.474, 7.352], [9.546, 0.711, 17.016], [8.483, 7.932, 8.297], [4.647, 0.531, 13.731], [4.455, 5.193, 5.801], [5.246, 6.572, 5.438], [1.819, 4.564, 6.165], [8.874, 9.726, 12.005], [4.248, 5.209, 7.459], [4.855, 0.852, 12.151], [0.972, 2.082, 9.351], [6.477, 5.949, 15.633], [10.111, 1.107, 9.254], [0.328, 7.123, 8.761], [6.485, 7.268, 11.138], [0.584, 8.117, 14.833], [6.213, 1.721, 12.046], [0.644, 3.569, 8.67], [4.739, 2.2, 7.515], [10.146, 8.079, 6.387], [4.772, 8.794, 6.776], [7.93, 6.857, 11.71], [6.522, 4.073, 7.85], [7.016, 1.912, 6.238], [3.622, 9.763, 8.955], [6.17, 6.789, 7.897], [8.313, 10.107, 10.527], [5.922, 2.996, 6.759], [5.887, 7.631, 6.523], [8.56, 1.072, 9.849], [8.675, 8.676, 6.871], [10.207, 6.753, 14.729], [8.685, 10.321, 6.92], [7.96, 2.864, 13.698], [0.257, 4.085, 6.062], [2.465, 3.141, 6.687], [4.571, 5.905, 12.44], [2.119, 8.528, 7.205], [7.323, 1.287, 8.686], [10.026, 3.853, 7.516], [3.101, 0.407, 6.619], [5.366, 3.873, 5.499], [5.066, 6.504, 11.039], [0.922, 7.451, 7.268], [7.767, 1.821, 12.486], [4.052, 7.6, 10.41], [9.201, 5.213, 7.916], [2.128, 2.041, 12.162], [5.3, 5.305, 9.938], [3.167, 1.871, 7.367], [7.318, 8.254, 6.033], [9.814, 2.46, 21.372], [8.459, 9.464, 22.833], [3.208, 5.96, 22.843], [8.458, 5.959, 22.834], [9.826, 5.958, 21.366], [7.157, 4.207, 22.472], [9.826, 9.461, 21.364], [9.234, 7.416, 17.022], [1.959, 0.427, 16.905], [4.772, 0.843, 17.056], [1.912, 7.709, 22.473], [7.163, 7.71, 22.464], [10.112, 9.347, 15.193], [8.4, 0.724, 20.883], [6.009, 2.462, 22.901], [4.486, 1.912, 15.103], [8.403, 7.848, 18.762], [3.15, 4.202, 20.892], [1.663, 5.052, 15.243], [1.904, 0.712, 22.48], [1.349, 7.883, 16.297], [4.353, 9.47, 19.167], [9.364, 5.984, 19.21], [1.788, 9.35, 18.785], [5.674, 9.314, 17.374], [0.756, 2.46, 22.902], [5.679, 4.207, 21.088], [5.692, 2.824, 17.774], [2.69, 4.244, 18.731], [4.574, 5.96, 21.37], [0.43, 4.207, 21.09], [6.018, 5.965, 22.892], [4.236, 7.723, 17.146], [9.631, 2.524, 19.315], [3.163, 7.712, 20.888], [5.678, 0.714, 21.088], [4.562, 2.461, 21.379], [2.109, 2.384, 18.983], [3.02, 0.686, 18.619], [4.193, 5.982, 19.233], [6.02, 9.458, 22.894], [2.75, 2.612, 15.592], [5.689, 7.711, 21.076], [7.613, 2.282, 17.904], [7.157, 0.713, 22.471], [4.205, 4.238, 17.306], [4.574, 9.462, 21.372], [0.486, 9.748, 17.125], [3.2, 2.463, 22.861], [2.972, 7.743, 18.773], [8.401, 4.201, 20.884], [8.587, 4.162, 18.69], [0.767, 5.963, 22.897], [1.681, 6.174, 18.363], [3.208, 9.463, 22.844], [4.587, 2.292, 19.288], [0.43, 0.714, 21.089], [3.149, 0.724, 20.893], [5.409, 6.01, 17.391], [7.218, 9.835, 18.543], [1.905, 4.207, 22.479], [8.45, 2.462, 22.852], [1.155, 4.006, 17.316], [0.441, 7.71, 21.079], [9.162, 4.484, 16.784], [8.414, 7.712, 20.879], [8.634, 0.758, 18.778], [0.327, 5.935, 16.72], [9.708, 9.459, 19.109], [0.766, 9.457, 22.895], [6.629, 4.594, 18.341], [6.24, 2.757, 15.759], [6.568, 7.422, 18.207], [0.143, 2.746, 15.15], [6.712, 8.966, 15.785], [6.523, 4.503, 14.054], [8.057, 7.519, 15.07], [3.644, 1.779, 11.62], [3.094, 4.92, 13.603], [8.437, 8.242, 12.508], [8.764, 2.42, 15.79], [4.936, 10.002, 11.253]]}, "structure_after_r2SCAN": {"cell_angstrom": [10.5, 10.5, 28.0], "elements": "O Si O O O O Si O O O Si O O O Si O O Si O Si O Si O O O Si O Si Si O Si Si O O O O Si O O O O O Si O O O O O Si Si Si Si O O O O O O O O Si O O Si Si Si O O Si O Si O Hf O O O Hf Hf Hf O O O Hf Hf O O O Hf Hf O O Hf O O O O Hf O O Hf Hf Hf O O O O O O Hf O Hf O O O O O Hf O Hf Hf O Hf O Hf O O O O O O Hf O Hf O O O O O Hf Hf O O O O O O O Tm Tm O Tm O Tm O", "tags": "1010111101100101101110101000101111011100001000010010101001000001011011002222222111221221121211111221122211222111212121212121212122112212121112111111111111", "positions_angstrom": [[4.618, 3.647, 13.851], [9.276, 6.598, 8.815], [2.448, 9.568, 11.231], [2.996, 5.014, 5.098], [8.549, 2.233, 10.975], [1.823, 8.622, 13.566], [1.502, 3.681, 15.755], [1.854, 0.862, 13.08], [1.563, 6.036, 6.829], [8.89, 6.421, 10.407], [1.558, 9.865, 12.524], [9.256, 2.443, 7.382], [2.486, 1.594, 8.822], [8.359, 0.497, 12.993], [8.118, 1.306, 7.271], [10.542, 9.821, 12.007], [2.028, 3.601, 12.762], [5.619, 5.34, 8.369], [1.113, 2.157, 10.924], [3.827, 9.274, 10.465], [7.876, 6.018, 12.977], [3.418, 9.474, 7.352], [9.852, 0.984, 16.897], [8.483, 7.932, 8.297], [4.686, 0.646, 13.664], [4.455, 5.193, 5.801], [5.246, 6.572, 5.438], [1.819, 4.564, 6.165], [8.958, 9.834, 12.021], [4.248, 5.209, 7.459], [4.901, 0.982, 12.092], [0.981, 2.083, 9.348], [6.566, 6.029, 15.496], [10.141, 1.097, 9.219], [0.328, 7.123, 8.761], [6.586, 7.363, 11.076], [0.79, 8.303, 14.79], [6.263, 1.854, 11.995], [0.644, 3.569, 8.67], [4.739, 2.2, 7.515], [10.146, 8.079, 6.387], [4.772, 8.794, 6.776], [8.018, 6.959, 11.686], [6.522, 4.073, 7.85], [7.016, 1.912, 6.238], [3.622, 9.763, 8.955], [6.17, 6.789, 7.897], [8.386, 10.145, 10.532], [5.922, 2.996, 6.759], [5.887, 7.631, 6.523], [8.595, 1.092, 9.818], [8.675, 8.676, 6.871], [10.366, 6.989, 14.637], [8.685, 10.321, 6.92], [8.055, 3.039, 13.555], [0.257, 4.085, 6.062], [2.465, 3.141, 6.687], [4.84, 5.927, 12.481], [2.119, 8.528, 7.205], [7.323, 1.287, 8.686], [10.026, 3.853, 7.516], [3.101, 0.407, 6.619], [5.366, 3.873, 5.499], [5.177, 6.582, 11.051], [0.922, 7.451, 7.268], [7.825, 1.94, 12.409], [4.094, 7.674, 10.547], [9.201, 5.213, 7.916], [2.177, 2.163, 12.121], [5.317, 5.37, 9.944], [3.167, 1.871, 7.367], [7.318, 8.254, 6.033], [10.096, 2.654, 21.208], [8.741, 9.658, 22.669], [3.49, 6.154, 22.679], [8.74, 6.153, 22.67], [10.108, 6.152, 21.202], [7.439, 4.401, 22.308], [10.108, 9.655, 21.2], [9.346, 7.592, 16.859], [2.35, 0.589, 16.709], [5.024, 0.991, 16.929], [2.194, 7.903, 22.309], [7.445, 7.904, 22.3], [10.472, 9.647, 15.103], [8.682, 0.918, 20.718], [6.291, 2.656, 22.737], [4.513, 2.017, 15.049], [8.614, 8.091, 18.598], [3.432, 4.396, 20.728], [1.75, 5.257, 15.215], [2.186, 0.906, 22.316], [1.521, 8.052, 16.27], [4.64, 9.644, 19.022], [9.663, 6.174, 18.993], [2.066, 9.605, 18.671], [5.901, 9.471, 17.194], [1.038, 2.654, 22.738], [5.961, 4.401, 20.924], [5.924, 3.042, 17.597], [2.9, 4.466, 18.611], [4.856, 6.154, 21.206], [0.712, 4.401, 20.926], [6.3, 6.159, 22.728], [4.442, 7.906, 16.991], [9.858, 2.72, 19.16], [3.445, 7.906, 20.724], [5.96, 0.908, 20.924], [4.844, 2.655, 21.215], [2.411, 2.574, 18.811], [3.349, 0.881, 18.481], [4.428, 6.191, 19.091], [6.302, 9.652, 22.73], [2.863, 2.876, 15.599], [5.971, 7.905, 20.912], [7.844, 2.475, 17.711], [7.439, 0.907, 22.307], [4.406, 4.442, 17.198], [4.856, 9.656, 21.208], [0.788, 10.041, 16.988], [3.482, 2.657, 22.697], [3.193, 7.959, 18.628], [8.683, 4.395, 20.72], [8.817, 4.356, 18.529], [1.049, 6.157, 22.733], [1.914, 6.379, 18.289], [3.49, 9.657, 22.68], [4.911, 2.429, 19.132], [0.712, 0.908, 20.925], [3.431, 0.918, 20.729], [5.611, 6.202, 17.292], [7.496, 10.011, 18.309], [2.187, 4.401, 22.315], [8.732, 2.656, 22.688], [1.242, 4.213, 17.306], [0.723, 7.904, 20.915], [9.31, 4.701, 16.61], [8.696, 7.906, 20.715], [8.876, 0.963, 18.61], [0.456, 6.164, 16.715], [9.97, 9.67, 18.937], [1.048, 9.651, 22.731], [6.858, 4.782, 18.211], [6.314, 2.91, 15.582], [6.773, 7.614, 18.095], [0.298, 2.955, 15.046], [6.898, 9.046, 15.604], [6.492, 4.602, 13.885], [8.157, 7.502, 14.906], [3.686, 1.904, 11.553], [3.131, 5.053, 13.537], [8.511, 8.341, 12.493], [8.912, 2.622, 15.628], [5.003, 10.126, 11.2]]}, "notes_on_the_results": {"known_limit": "Where our DFT code holds a lanthanide's 4f shell in the core, it uses pslibrary's PAW files with an added f projector. That projector was set by agreement with VASP, so a repeat in VASP isn't wholly independent. "}, "run_times": ["melt and quench of 2 cells with the learned potential PET-MAD, 64 runs (154 atoms): 1,906 to 5,126 s each on 4 vCPUs (AMD EPYC, Intel Xeon).", "r²SCAN relaxation in our DFT code, 128 runs (154 atoms): 114 to 823 s each on 16 vCPUs (AMD EPYC, Intel Xeon).", "HSE06 single point in our DFT code, 4 runs (154 atoms): 477 to 564 s each on 16 vCPUs (AMD EPYC)."]}